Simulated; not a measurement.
{"formula": "Ca3AgAl3Ge2", "space_group": "P-62m", "property": "relaxed structure and formation energy", "method": {"name": "r²SCAN", "program": "dft", "known_error": "On alloys and other crystals with few anions or none in our tests, it missed measured formation enthalpies by 0.05 eV per atom and volumes by 1.5% on average. Its competing phases and elements may have used any of our builds. Put on one zero, their energies agreed within 0.13 meV per atom in nine of ten, but about one magnetic run in fifty ended in another state."}, "notes": ["A learned potential took the relaxation's first steps, and DFT finished it. No distortion of lower symmetry was looked for, except any that an order of spins or orbitals brings, so the crystal may be unstable against one.", "The hull is built from a list of measured and predicted phases of these elements, in the same method. Most of those were relaxed by a learned potential and then loosely by DFT, which in a few left the potential's cell as it was.", "In our tests the cohesive energies of 22 transition metals missed by 0.4 eV per atom on average, and a compound carries its elements' errors in proportion.", "The states at the Fermi level are averaged over about 0.1 eV.", "The formation energy is relative to fcc Ca, fcc Ag, fcc Al and diamond Ge.", "Our list of phases has no other structure of this formula, so none was compared."], "values": {"formation_energy_eV_per_atom": -0.545, "energy_above_hull_meV_per_atom": 0, "cohesive_energy_eV_per_atom": 3.62, "band_gap_eV": 0.0, "states_at_fermi_level_per_eV_per_atom": 0.16, "unenhanced_sommerfeld_coefficient_mJ_per_K2_per_mol_of_atoms": 0.39, "density_g_per_cm3": 4.0, "volume_Å3_per_atom": 20.97, "magnetic_order": "none", "dimensions_of_bonding": 3, "is_polar": false, "nearest_neighbours_Å": {"Al–Ge": 2.73, "Ag–Al": 2.78, "Ca–Ag": 3.0}, "neighbours": {"Ca": "1 Ag at 3.00 Å, 4 Ge at 3.05 Å, 6 Al (2 at 3.23 and 4 at 3.42 Å) and 4 Ca at 3.61 Å", "Ag": "6 Al at 2.78 Å and 3 Ca at 3.00 Å", "Al": "2 Ge at 2.73 Å, 2 Ag at 2.78 Å, 2 Al at 2.89 Å and 6 Ca (2 at 3.23 and 4 at 3.42 Å)", "Ge": "3 Al at 2.73 Å and 6 Ca at 3.05 Å"}, "lowest_mixture_of_other_formulas": [{"formula": "Ca10Al6Ge9", "space_group": "R-3m", "share_of_atoms": 0.347, "formation_energy_eV_per_atom": -0.635, "structure_is_from": "the Materials Project"}, {"formula": "CaAg2Al3", "space_group": "P6/mmm", "share_of_atoms": 0.333, "formation_energy_eV_per_atom": -0.302, "structure_is_from": "Alexandria"}, {"formula": "Ca3Al2Ge2", "space_group": "Immm", "share_of_atoms": 0.292, "formation_energy_eV_per_atom": -0.608, "structure_is_from": "the Materials Project"}, {"formula": "CaGe", "space_group": "Cmcm", "share_of_atoms": 0.028, "formation_energy_eV_per_atom": -0.757, "structure_is_from": "the Materials Project"}], "energy_above_that_mixture_meV_per_atom": -25}, "structure": {"cell": {"a": 7, "c": 4.448}, "sites": [["Ca", "3f", 0.4281, 0, 0], ["Ag", "1a", 0, 0, 0], ["Al", "3g", 0.7618, 0, 0.5], ["Ge", "2d", "1/3", "2/3", 0.5]], "relaxed_in": "r²SCAN", "before_relaxation": {"source": "a calculated one from the Alexandria database", "space_group": "P-62m", "cell": {"a": 7.047, "c": 4.466}, "sites": [["Ca", "3f", 0.4285, 0, 0], ["Ag", "1a", 0, 0, 0], ["Al", "3g", 0.7614, 0, 0.5], ["Ge", "2d", "1/3", "2/3", 0.5]]}}, "notes_on_the_results": {"notes": ["The relaxed crystal is itself among the listed phases, one from Alexandria.", "No moments survive from a start with parallel spins.", "Its electrons could fill whole bands, but these overlap the next by at least 0.91 eV."]}, "run_times": {"relaxation_and_ground_state": ["The learned potential PET-MAD, first guess at the structure, which DFT may not use (9 atoms): 14 s on 4 vCPUs (AMD EPYC).", "r²SCAN single point, 4 runs (9 atoms): from 9 s (200 k-points, light settings) to 16 s (80 k-points, spin-polarised) on 4 vCPUs (AMD EPYC), summing to 53 s.", "r²SCAN relaxation (9 atoms, 243 k-points, 5 steps): 19 s on 4 vCPUs (AMD EPYC).", "r²SCAN single point with band energies (9 atoms, 324 k-points, bands at 130 k-points): 8 s on 16 vCPUs (AMD EPYC).", "Together these used 7.9 vCPU-minutes."]}}